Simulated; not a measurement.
{"formula": "La3Au3Zn", "space_group": "C2/m", "property": "plasma frequency and Fermi velocity", "method": {"name": "r²SCAN", "program": "The DFT code and BoltzTraP2 26.3.1", "known_error": "In our tests on 28 metals, its plasma frequencies missed the measured ones by 13% in the median and were mostly too high, most of all in the magnets Fe and FeSn, at 1.7 and 2.6 times the measured."}, "notes": ["BoltzTraP2 interpolated the bands from 3634 irreducible k-points. The sums over the Fermi surface are at 300 K, without spin–orbit coupling. The plasma frequency is Drude's, unscreened. All electrons are taken to have one mean free path λ, which isn't calculated. Correlations that make electrons heavier are left out."], "values": {"plasma_frequency_eV": 2.89, "rms_fermi_velocity_1e5_m_per_s": 3.17, "resistivity_times_mean_free_path_1e-16_ohm_m2": 20.2, "lowest_plasma_frequency_eV": 2.58, "highest_plasma_frequency_eV": 3.35, "resistivity_times_mean_free_path_along_best_axis_1e-16_ohm_m2": 15.0, "resistivity_times_mean_free_path_along_worst_axis_1e-16_ohm_m2": 25.7}, "structure": {"cell": {"a": 11.295, "b": 4.341, "c": 15.68, "beta": 109.4}, "sites": [["La", "4i", 0.0414, 0, 0.3936], ["La", "4i", 0.0984, 0, 0.9208], ["La", "4i", 0.2424, 0, 0.2343], ["Au", "4i", 0.3645, 0, 0.4511], ["Au", "4i", 0.3767, 0, 0.9223], ["Au", "4i", 0.4724, 0, 0.7623], ["Zn", "4i", 0.2578, 0, 0.6059]], "relaxed_in": "r²SCAN", "starting_structure": "a calculated one from the Alexandria database"}, "ground_state": {"method": "r²SCAN", "program": "dft", "energy_above_hull_meV_per_atom": 40, "magnetic_order": "none"}, "notes_on_the_results": {"notes": ["The plasma frequency is 3.35 eV along b, 2.66 along [10−1] and 2.58 at 19° from [101], with a root mean square of 2.89. On their own k-mesh, these sums have 0.82 states per eV and atom at the Fermi level.", "The resistivity times λ is 15.0 × 10⁻¹⁶ Ω m² along b, 23.2 at 5° from [10−1] and 25.7 at 14° from [101], with a harmonic mean of 20.2."]}, "run_times": {"this_property": ["r²SCAN single point with band energies, 13 runs (14 atoms, 144 k-points): from 23 s (bands at 64 k-points) to 4.1 min (bands at 909 k-points) on 16 vCPUs, summing to 18 min.", "BoltzTraP2, band interpolation and Boltzmann transport, 4 runs (14 atoms, 11 bands): from 3 s (64 irreducible k-points) to 7 s (1,101 irreducible k-points) on 4 vCPUs (AMD EPYC), summing to 16 s.", "BoltzTraP2, band interpolation and Boltzmann transport (14 atoms, 11 bands, 3,634 irreducible k-points): 37 s on 32 vCPUs (AMD EPYC).", "Together these used 5.1 vCPU-hours."]}}